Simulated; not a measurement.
{"formula": "V4O7F5", "space_group": "P1", "property": "relaxed structure and formation energy", "method": {"name": "r²SCAN+U (U = 1 eV on V)", "program": "dft", "known_error": "On oxides and halides with a U in our tests, it missed measured formation enthalpies by 0.03 eV per atom and volumes by 1% on average. Its competing phases and elements may have used any of our builds. Put on one zero, their energies agreed within 0.13 meV per atom in nine of ten, but about one magnetic run in fifty ended in another state."}, "notes": ["A learned potential took the relaxation's first steps, and DFT finished it. No distortion of lower symmetry was looked for, except any that an order of spins or orbitals brings, so the crystal may be unstable against one.", "The hull is built from a list of measured and predicted phases of these elements, in the same method. Most of those were relaxed by a learned potential and then loosely by DFT, which in a few left the potential's cell as it was.", "The energies of the metals with a U, and of O₂, F₂ and Cl₂, each have a shift that is fitted to measured formation enthalpies.", "In our tests on fluorides of Cr and Co, the method favoured the metal's higher valence by about 0.2 eV per metal atom, which bears on the energy above the hull.", "A label such as V1 counts that element's sites, in the structure's order.", "The formation energy is relative to V's fitted energy, O₂'s fitted energy and F₂'s fitted energy.", "Its gap is called direct or indirect in the zone of the magnetic cell, which is twice as large as the crystal's primitive cell and folds its bands.", "In our tests on six oxides and oxyhalides of Ti or V with one d electron, the gap in r²SCAN with a U was 0.1 to 0.7 eV too narrow in three, but about 0.8 too wide in the three whose measured gaps are only 0.1 to 0.2 eV.", "r²SCAN+U can choose the wrong magnetic order, or give one to a crystal that really has none.", "A U can give moments to a compound with one d electron that really has none, as it does the metal SrVO₃, and VO₂, whose ions really pair."], "caution": "Some of these results are doubtful; see the notes after them.", "structure": {"cell": {"a": 5.224, "b": 5.113, "c": 8.916, "alpha": 74.81, "beta": 72.62, "gamma": 60.97}, "sites": [["V", "1a", 0, 0, 0], ["V", "1a", 0.211, 0.2252, 0.2392], ["V", "1a", 0.4349, 0.4409, 0.5109], ["V", "1a", 0.7147, 0.678, 0.7599], ["O", "1a", 0.0694, 0.0297, 0.1846], ["O", "1a", 0.119, 0.4902, 0.6374], ["O", "1a", 0.1489, 0.5177, 0.1079], ["O", "1a", 0.3389, 0.9211, 0.8924], ["O", "1a", 0.4092, 0.3369, 0.3584], ["O", "1a", 0.5735, 0.5469, 0.6778], ["O", "1a", 0.8046, 0.3617, 0.9384], ["F", "1a", 0.3387, 0.8379, 0.4325], ["F", "1a", 0.6059, -0.0161, 0.1469], ["F", "1a", 0.6725, 0.0424, 0.6029], ["F", "1a", 0.8792, 0.3881, 0.3965], ["F", "1a", 0.8929, 0.8542, 0.8656]], "relaxed_in": "r²SCAN+U (U = 1 eV on V)", "before_relaxation": {"source": "a calculated one from the Alexandria database", "space_group": "P1", "cell": {"a": 5.293, "b": 5.302, "c": 9.188, "alpha": 75.47, "beta": 74.2, "gamma": 60.77}, "sites": [["V", "1a", 0, 0, 0], ["V", "1a", 0.2159, 0.2402, 0.2456], ["V", "1a", 0.4396, 0.4393, 0.519], ["V", "1a", 0.7164, 0.6877, 0.7606], ["O", "1a", 0.0641, 0.0871, 0.164], ["O", "1a", 0.1225, 0.5083, 0.6416], ["O", "1a", 0.1516, 0.5522, 0.1351], ["O", "1a", 0.3406, 0.9009, 0.8954], ["O", "1a", 0.4164, 0.2865, 0.384], ["O", "1a", 0.5721, 0.5989, 0.6531], ["O", "1a", 0.7997, 0.3403, 0.9149], ["F", "1a", 0.3368, 0.8084, 0.4085], ["F", "1a", 0.6036, 0.011, 0.1467], ["F", "1a", 0.6759, 0.0705, 0.6325], ["F", "1a", 0.8833, 0.3659, 0.4011], ["F", "1a", 0.8984, 0.8023, 0.8895]]}}, "values": {"formation_energy_eV_per_atom": -2.57, "energy_above_hull_meV_per_atom": 5, "band_gap_eV": 1.24, "gap_is_direct": false, "least_direct_gap_eV": 1.25, "density_g_per_cm3": 3.47, "volume_Å3_per_atom": 12.3, "magnetic_order": "antiferromagnetic", "kind_of_order_is_decided_in_this_method": true, "net_moment_μB_per_formula_unit": 0.0, "dimensions_of_bonding": 3, "is_polar": true, "nearest_neighbours_Å": {"V–O": 1.6, "V–F": 1.83}, "neighbours": {"V1": "4 O (2 at 1.65, 1 at 1.85 and 1 at 2.23 Å) and 2 F at 1.89 and 2.11 Å [VO₄F₂ octahedron, uneven bonds, angles 76 to 104°]", "V2 and V3": "3 O (2 at 1.60 to 1.72 and 1 at 2.02 to 2.12 Å) and 3 F (2 at 1.83 to 1.91 and 1 at 2.15 to 2.23 Å) [VO₃F₃ octahedron, uneven bonds, angles 76 to 104°]", "V4": "4 O (1 at 1.61 and 3 at 1.93 to 1.95 Å) and 2 F at 1.97 and 2.09 Å [VO₄F₂ octahedron, uneven bonds, angles 82 to 98°]", "O1": "2 V at 1.72 and 1.85 Å (137° apart)", "O2, O4, O5, O6 and O7": "2 V (1 at 1.61 to 1.65 and 1 at 1.93 to 2.12 Å) (147 to 164° apart)", "O3": "2 V at 1.60 and 2.23 Å (160° apart)", "F1, F2 and F4": "2 V (1 at 1.83 to 1.87 and 1 at 2.11 to 2.23 Å) (143 to 150° apart)", "F3 and F5": "2 V at 1.89 to 2.09 Å (151 to 168° apart)"}, "shortest_distances_of_other_pairs_Å": {"V–V": 3.32}, "lowest_mixture_of_other_formulas": [{"formula": "V2O3F4", "space_group": "C2/c", "share_of_atoms": 0.422, "formation_energy_eV_per_atom": -2.61, "structure_is_from": "our own calculations"}, {"formula": "V2O5", "space_group": "P4/n", "share_of_atoms": 0.328, "formation_energy_eV_per_atom": -2.296, "structure_is_from": "our own calculations"}, {"formula": "VOF2", "space_group": "Cc", "share_of_atoms": 0.25, "formation_energy_eV_per_atom": -2.88, "structure_is_from": "our own calculations"}], "energy_above_that_mixture_meV_per_atom": 5}, "notes_on_the_results": {"notes": ["Through their 4 O and 2 F, V1 and V4 each share corners with 6 V (V–O/F–V 137 to 168°). Through their 3 O and 3 F, V2 and V3 each share corners with 6 V (V–O/F–V 137 to 164°).", "The V₂O₅ in the mixture lies 11 meV per atom below a measured form, which is in space group Pmmn (COD 2020756).", "Another structure of this formula, one from the Materials Project in space group P1 too but with its atoms arranged differently, lies 6 meV per atom above the crystal.", "Occupations of the d shells' natural orbitals, out of 1 for each spin, with U = 1 eV on V: V1, majority 0.36 × 2, 0.31, 0.28, 0.26 and minority 0.38, 0.33, 0.30, 0.28, 0.26; V2, 0.38, 0.33, 0.30, 0.29, 0.24 in both spins; V3, majority 0.38, 0.35, 0.33, 0.29, 0.27 and minority 0.37, 0.32, 0.28 × 2, 0.23; V4, majority 0.91, 0.35, 0.30, 0.29, 0.23 and minority 0.31, 0.23 × 2, 0.22, 0.10.", "The electrons with a U may settle in several states, and this is the lowest that a search found in this cell."]}, "run_times": {"relaxation_and_ground_state": ["The learned potential PET-OMat, first guess at the structure, which DFT may not use (16 atoms): 9 s on 4 vCPUs (Intel Xeon).", "r²SCAN+U single point, 21 runs: from 10 s (16 atoms, 108 k-points, light settings) to 41 s (32 atoms, 96 k-points, spin-polarised) on 16 vCPUs, summing to 8.8 min.", "r²SCAN+U search for the lowest filling of the orbitals, 2 runs (spin-polarised, light settings): 24 s (16 atoms, 18 k-points) and 43 s (32 atoms, 8 k-points) on 4 vCPUs (AMD EPYC).", "r²SCAN+U relaxation, 3 runs (16 atoms): from 28 s (108 k-points, 9 steps) to 69 s (108 k-points, spin-polarised, 11 steps) on 16 vCPUs (AMD EPYC), summing to 2.2 min.", "r²SCAN+U single point with band energies, 3 runs (32 atoms, 96 k-points, spin-polarised): from 62 s (bands at 15 k-points) to 81 s (bands at 69 k-points) on 16 vCPUs (AMD EPYC), summing to 3.7 min.", "Together these used 4.0 vCPU-hours."]}}